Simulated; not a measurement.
{"material": "amorphous Sb₄₁Ge₂₅Te₃₄", "family": "selector and phase-change alloys", "design": {"base": "Sb", "second": "Ge", "second_percent": 25, "third": "Te", "third_percent": 34, "fourth": null, "fourth_percent": 0}, "nominal_atomic_percent": {"Ge": 25.0, "Sb": 41.0, "Te": 34.0}, "method": "One cell of this glass, which learned potentials quenched from the melt and DFT then relaxed. One cell's values scatter about the glass's. The melts were cooled under a load, which was chosen to bring six trial glasses near their measured densities. So fast a quench leaves more disorder than a real glass has, and the composition may really crystallise or unmix. VASP then calculated the cells in r²SCAN+rVV10 at one k-point, without spin. A cell counts as relaxed if no force is over 0.15 eV/Å. A learned potential proposes how the ions follow a strain or a field, and directions in which it slides are pinned. That can leave one cell's modulus a fifth too high. The moduli are Voigt's averages, an upper bound. Neighbours are counted within 0.4 Å of the sum of their covalent radii but not across four-membered rings, and their means are over the atoms. The mean bond length averages each kind of bond's median. The formation energy is from the elements' crystals and molecules, whose runs had their own cutoff and k-meshes, with no correction. The electrons' responses are plain r²SCAN's. The spectrum is of independent electrons on a finer mesh, with the empty bands raised by HSE06's shift. Tauc's line is fitted where α is 100,000 to 400,000 per cm. The index is at 1550 nm, from that spectrum alone. The index leaves out the defects' absorption, below the Tauc gap or under 0.25 eV in r²SCAN. A nearly gapless cell's index can be a fifth from the others'.", "check_against_measurements": {"summary": "Against measurements on chalcogenide films and glasses, this method's mean error, and its root-mean-square error in a change, were: density 3% low and 4% (32 cases, and 1 with no value); Young's modulus 14% low and 20% (32 cases); index 7% high and 11% (18 cases); dielectric constant κ 4% high and 24% (8 cases, and 2 with no value); Tauc gap 22% low and 29% (27 cases). Over amorphous materials of all sorts, they were 1% high and 2% for 50 bond lengths, and 1% high and 13% for 53 coordination numbers. Between like materials the Tauc gap did no better than predicting no change. There were too few cases to judge dielectric constant κ. No formation energy or thermal conductivity was compared.", "properties": {"density": {"bar": "met", "least_change_taken_as_resolved": "10%"}, "Young's modulus": {"bar": "missed, with an error in a change of 20%, against a bar of 13% and 44% for predicting no change", "least_change_taken_as_resolved": "22%"}, "refractive index": {"bar": "missed, with an error in a change of 11%, against a bar of 3.5% and 22% for predicting no change", "least_change_taken_as_resolved": "13%"}, "mean bond length": {"bar": "missed, with an error in a change of 2.7% among films, against a bar of 2% and 22% for predicting no change", "least_change_taken_as_resolved": "4%"}, "mean coordination number": {"bar": "missed, with an error in a change of 13% (15% among films), against a bar of 10% and 69% for predicting no change", "least_change_taken_as_resolved": "17%"}}, "failed": {"Tauc gap, between like materials": "an error in a change of 29%, against a bar of 9% and 24% for predicting no change"}}, "atoms_in_the_cell": {"Ge": 24, "Sb": 40, "Te": 33}, "density_g_per_cm3": 5.951, "youngs_modulus_gpa": 32.243, "mean_coordination": 3.031, "mean_bond_length_angstrom": 2.795, "formation_energy_ev_per_atom": 0.076, "bulk_modulus_gpa": 25.835, "shear_modulus_gpa": 12.478, "failures": [], "structure_from_the_learned_potential": {"cubic_cell_side_angstrom": 14.369, "positions_angstrom": {"Ge": [[8.482, 4.37, 8.747], [12.042, 11.366, 12.961], [0.965, 9.199, 5.421], [11.148, 13.052, 11.345], [8.879, 13.736, 11.977], [7.447, 11.722, 12.296], [5.446, 11.471, 3.173], [3.0, 11.789, 2.844], [9.285, 10.389, 4.599], [8.911, 13.296, 1.814], [5.416, 14.167, 0.755], [12.138, 0.411, 2.719], [9.782, 10.331, 8.716], [1.918, 11.506, 5.07], [5.586, 3.059, 6.394], [0.292, 0.652, 2.865], [9.54, 0.187, 14.188], [2.521, 4.396, 9.181], [10.551, 6.642, 10.968], [5.773, 9.708, 4.884], [10.349, 11.447, 2.528], [1.332, 0.717, 9.179], [4.773, 7.182, 11.223], [11.114, 12.36, 9.028]], "Sb": [[10.681, 2.782, 11.748], [14.367, 2.837, 4.335], [8.461, 1.552, 10.424], [1.387, 6.229, 3.005], [13.789, 12.506, 0.266], [12.793, 0.818, 11.401], [7.734, 10.681, 6.99], [3.288, 2.922, 0.61], [11.745, 2.476, 5.627], [12.898, 11.894, 3.038], [13.151, 8.034, 14.06], [0.412, 2.705, 0.309], [13.89, 9.119, 3.103], [4.282, 4.883, 13.079], [5.147, 11.973, 10.888], [8.676, 2.721, 0.103], [13.575, 12.402, 8.007], [3.069, 0.335, 6.959], [4.063, 6.926, 6.421], [11.452, 8.974, 5.24], [1.225, 6.303, 5.978], [1.986, 13.646, 13.381], [12.184, 0.567, 0.035], [2.16, 8.195, 11.042], [4.544, 1.281, 4.505], [8.537, 0.615, 3.856], [11.189, 8.164, 8.014], [2.883, 14.233, 1.742], [8.405, 7.351, 13.824], [6.84, 11.926, 0.853], [2.919, 3.822, 3.309], [4.854, 6.554, 0.98], [10.908, 6.47, 3.962], [7.368, 13.083, 8.624], [13.518, 4.538, 2.183], [3.076, 9.097, 8.316], [8.249, 6.037, 5.04], [14.35, 4.315, 12.282], [6.669, 3.034, 12.357], [9.839, 0.074, 7.965]], "Te": [[8.344, 3.108, 6.319], [10.798, 13.576, 5.311], [10.344, 10.09, 0.23], [3.583, 8.459, 4.034], [13.189, 1.279, 8.441], [3.644, 11.742, 7.034], [1.317, 6.525, 13.589], [0.86, 12.672, 10.313], [8.928, 9.783, 11.149], [5.656, 9.347, 9.554], [5.122, 0.466, 12.611], [7.469, 5.52, 1.416], [6.491, 1.941, 1.936], [7.962, 5.776, 11.508], [3.44, 11.199, 13.125], [11.19, 4.415, 9.452], [5.3, 4.964, 4.27], [13.14, 9.42, 11.611], [0.738, 6.297, 9.497], [0.585, 13.82, 5.262], [5.847, 8.731, 13.782], [12.233, 5.301, 6.122], [6.2, 13.352, 4.897], [1.877, 3.432, 6.829], [8.381, 6.997, 7.705], [1.754, 9.97, 1.36], [11.511, 5.787, 13.433], [7.736, 8.551, 3.44], [4.946, 5.266, 9.178], [10.603, 2.721, 2.957], [14.017, 9.553, 7.892], [5.525, 0.92, 8.563], [2.151, 2.607, 11.108]]}}, "structure_relaxed_by_dft": {"cubic_cell_side_angstrom": 14.455, "positions_angstrom": {"Ge": [[8.461, 4.475, 8.817], [12.058, 11.324, 13.014], [0.648, 9.318, 5.404], [11.196, 13.065, 11.463], [8.903, 13.611, 12.111], [7.465, 11.567, 12.298], [5.5, 11.447, 3.194], [3.025, 11.756, 2.794], [9.429, 10.504, 4.557], [8.853, 13.374, 1.867], [5.459, 14.259, 0.808], [12.282, 0.501, 2.907], [10.0, 10.418, 8.633], [1.98, 11.481, 5.034], [5.52, 3.046, 6.374], [0.356, 0.846, 3.051], [9.456, 0.106, 14.286], [2.654, 4.289, 9.369], [10.656, 6.609, 11.112], [5.932, 9.632, 4.872], [10.455, 11.63, 2.5], [1.592, 0.678, 9.485], [4.748, 7.181, 11.419], [11.17, 12.514, 9.126]], "Sb": [[10.755, 2.731, 11.826], [14.36, 3.023, 4.579], [8.543, 1.321, 10.606], [1.476, 6.215, 2.865], [13.838, 12.574, 0.138], [12.864, 0.768, 11.605], [7.962, 10.733, 6.923], [3.114, 2.848, 0.589], [11.586, 2.591, 5.71], [13.069, 12.046, 2.882], [13.253, 8.028, 14.188], [0.241, 2.746, 0.337], [13.876, 9.27, 2.985], [4.351, 4.954, 13.496], [5.192, 12.055, 10.857], [8.563, 2.662, 0.004], [13.589, 12.846, 8.051], [3.156, 0.292, 7.094], [3.965, 7.035, 6.386], [11.502, 8.936, 5.167], [1.097, 6.567, 5.83], [2.049, 13.749, 13.426], [12.089, 0.499, 0.143], [2.095, 8.09, 11.097], [4.556, 1.118, 4.563], [8.542, 0.696, 3.872], [11.465, 8.273, 7.98], [2.9, 14.252, 1.739], [8.397, 7.58, 13.78], [6.818, 11.954, 0.915], [2.857, 3.712, 3.337], [5.132, 6.604, 1.363], [10.665, 6.473, 3.979], [7.266, 13.126, 8.493], [13.532, 4.553, 2.286], [3.168, 9.22, 8.283], [8.053, 6.156, 5.178], [14.382, 4.356, 12.401], [6.504, 3.111, 12.374], [9.729, 0.13, 8.158]], "Te": [[8.385, 3.339, 6.278], [11.025, 13.874, 5.235], [10.363, 10.128, 0.287], [3.644, 8.543, 3.998], [13.574, 1.427, 8.701], [3.944, 11.582, 6.834], [1.343, 6.6, 13.647], [0.888, 12.635, 10.282], [9.003, 9.763, 11.013], [5.657, 9.399, 9.642], [5.092, 0.44, 12.728], [7.795, 5.64, 1.376], [6.485, 1.999, 1.949], [8.051, 5.75, 11.58], [3.355, 11.224, 13.05], [11.217, 4.374, 9.529], [5.29, 4.927, 4.008], [13.302, 9.402, 11.748], [0.84, 6.202, 9.425], [0.67, 13.885, 5.312], [5.881, 8.806, 13.943], [12.136, 5.415, 6.081], [6.329, 13.372, 4.881], [2.423, 3.165, 6.994], [8.464, 7.077, 7.857], [1.779, 9.976, 1.236], [11.546, 5.799, 13.616], [7.96, 8.709, 3.245], [5.008, 5.332, 9.386], [10.676, 2.795, 2.99], [13.994, 9.858, 7.845], [5.621, 1.156, 8.523], [2.2, 2.735, 11.484]]}}, "run_times": ["melt and quench on a learned NEP in LAMMPS, and an anneal on PET-MAD-S 1.6, 6 runs (97 to 103 atoms): 850 to 999 s each on 4 vCPUs (AMD EPYC).", "r²SCAN+rVV10 relaxation in VASP, 6 runs (97 to 103 atoms): 575 to 1,003 s each on 16 vCPUs (AMD EPYC, Intel Xeon).", "a step, with no result, 4 runs: 95 to 164 s each on 16 vCPUs (AMD EPYC, Intel Xeon).", "r²SCAN+rVV10 elastic constants in VASP, 6 runs (97 to 103 atoms): 810 to 1,834 s each on 16 vCPUs (AMD EPYC).", "HSE06 levels in VASP, 4 runs (97 to 103 atoms): 153 to 224 s each on 16 vCPUs (AMD EPYC).", "r²SCAN optical spectrum in VASP, 4 runs (97 to 103 atoms): 464 to 549 s each on 16 vCPUs (AMD EPYC, Intel Xeon)."]}